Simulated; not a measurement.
{"formula": "EuNiIn2", "space_group": "Cmcm", "property": "magnetic ground state among collinear orders", "method": {"name": "r²SCAN", "program": "dft", "known_error": "On compounds whose moments are Eu's in our tests, it told rightly whether a magnet has a net moment or is an antiferromagnet in 40 of 65, gave a net moment to 25 of the 51 antiferromagnets, and gave moments to all 6 that have no magnetic order. Its competing phases and elements may have used one too. Put on one zero, their energies agreed within 0.13 meV per atom in nine of ten, but about one magnetic run in fifty ended in another state."}, "notes": ["The moments are spins alone, and a site's is that within a sphere whose radius is about 0.4 of its atom's shortest bond.", "The polarisation is averaged over about 0.1 eV.", "Eu's filled 4f levels lie too high, and can add states of one spin at the Fermi level, so the polarisation may be far too large.", "r²SCAN puts Eu's filled 4f levels too high, which narrows the gap of a compound of divalent Eu or closes it, and its volume can be 5% too small.", "In our tests r²SCAN made most magnetic metals' net moments too large, a few by over half. A weak moment can be several times too large, and even a large one may not be real."], "caution": "Some of these results are doubtful; see the notes after them.", "values": {"magnetic_order": "ferromagnetic", "kind_of_order_is_decided_in_this_method": true, "net_moment_μB_per_formula_unit": 7.12, "magnetisation_T": 0.94, "site_moments_μB": {"Eu": 6.79, "Ni": -0.1}, "spin_polarisation_at_fermi_level_percent": 48, "list_of_orders": [{"order": "parallel spins", "energy_meV_per_magnetic_atom": 0}, {"order": "spins opposed in none of the Eu–Eu pairs at 4.00 Å and half at 4.38 Å", "energy_meV_per_magnetic_atom": 8.6}, {"order": "spins opposed in half of the Eu–Eu pairs at 4.00 Å and none at 4.38 Å", "energy_meV_per_magnetic_atom": 12.3}, {"order": "spins opposed in none of the Eu–Eu pairs at 4.00 Å and all at 4.38 Å", "energy_meV_per_magnetic_atom": 17.0}, {"order": "spins opposed in all of the Eu–Eu pairs at 4.00 Å and all at 4.38 Å", "energy_meV_per_magnetic_atom": 21}]}, "structure": {"cell": {"a": 4.37, "b": 10.64, "c": 7.615}, "sites": [["Eu", "4c", 0, 0.0573, 0.25], ["Ni", "4c", 0, 0.7808, 0.25], ["In", "8f", 0, 0.3457, 0.0529]], "relaxed_in": "r²SCAN", "starting_structure": "a measured one from the Crystallography Open Database"}, "ground_state": {"method": "r²SCAN", "program": "dft", "energy_above_hull_meV_per_atom": 30}, "notes_on_the_results": {"notes": ["By their coarse meshes of k-points, the list's energies can be several meV off.", "Learned potentials relaxed some other structures of this formula and put them higher, and DFT didn't calculate them, so one may still be lower.", "This is the lowest state found from ten collinear starts. The list's distances and energies, per Eu, are from rougher runs with fewer k-points, on the structure relaxed from parallel spins. With the full k-points, and relaxed only where that promised a gain, the best other state of short period lies 11.7 meV per Eu higher. An order that turns over less often, as with two layers up and two down, lies closer to parallel spins, at +8.3 meV per Eu with the full k-points, but isn't counted as the best other state. The list leaves out further states, from +18.3 up."]}}